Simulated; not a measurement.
{"material": "IrGe on 4H-SiC(000-1)", "family": "contacts to silicon carbide", "design": {"semiconductor": "4H-SiC", "face": "(000-1)", "contact": "IrGe"}, "name": "IrGe on 4H-SiC(000-1)", "semiconductor": "4H-SiC", "semiconductor_face": "(000-1)", "contact": "IrGe", "contact_structure": "MnP type", "contact_space_group": "Pnma", "spin": "none, so any magnetic order is left out", "terminating_element": null, "segregated_element": null, "method": "Periodic cells of alternating semiconductor and contact, each with two interfaces and its own orientation of the contact, which takes the strain. The learned potential PET-MAD chose each cell's endings and arrangement. Our DFT code then relaxed all but the semiconductor's middle in r²SCAN (PAW, 480 eV). A barrier joins r²SCAN's Fermi level to the bulk's HSE06 band edges through the electrostatic potential in that middle, with spin–orbit coupling in the valence edge. It is the named face's, and the interface energy is the mean of that face's and the opposite one's. The interface energy is against the bulk semiconductor and the strained contact, whose strain energy is the learned potential's, at the chemical potentials given, which are in the middle of any range that is left free, and against the pure element for any added atoms. That with no reservoir has each cell at the potentials that favour it least, of those that the two crystals allow. A relaxation has settled once its forces are under 0.12 eV/Å and the next step promises under 0.03 eV, or once they are under 0.35 eV/Å and two steps have gained under 0.03 eV.", "check_against_measurements": {"summary": "This method failed its comparison with measurements on such contacts. Against 8 published barriers of cleanly laid or reacted contacts on bare 6H-SiC, it was 0.39 eV off (root mean square), and 0.18 eV too high on average. Seven more, on oxygen-covered 3C-SiC, were 0.71 eV too low. Over all 15, the difference between two contacts was 0.51 eV off, which is worse than the 0.41 eV of predicting none, and had the right sign in only 12 of 23 pairs that differ by 0.2 eV or more. Most compounds, and interface energies, are unchecked. The calculated gaps are 0.11 to 0.14 eV under the measured ones in Hara's thesis (Kyoto University). So these values are this method's, and aren't known to be a real contact's.", "properties": {}}, "notes": ["on this polar face the barrier is rough, as the potential's slope in the semiconductor's middle is followed in a straight line to the face", "every interface is clean and at 0 K; the search lets the outer 3 to 4 Å of each crystal mix, which for a reactive metal can take up most or all of the contact, as that may be only 11 Å thick", "the search is short and can miss the lowest arrangement, and the barriers have no image lowering or band bending", "the k-mesh is shifted to leave out the zone's centre, so states at a band's very edge aren't sampled; a negative barrier means that the Fermi level lies in the band, and its size is rough", "VASP supplied the band edges' small steps from the k-mesh to the true extrema, and the spin–orbit shift", "the search could add or remove outer atoms, so the element that meets the contact needn't be the one that usually ends this face"], "electron_barrier_eV": 1.27, "hole_barrier_eV": 1.86, "hse06_band_gap_eV": 3.14, "interface_energy_J_per_m2": 1.25, "interface_energy_with_no_reservoir_J_per_m2": 1.64, "values_are": "means over the cells", "cells_without_a_result": 0, "barrier_standard_error_eV": 0.19, "barrier_standard_error_is": "from the 0.27 eV by which such a contact's cells usually scatter", "chemical_potentials_against_the_elements_eV": {"Si": -0.36, "C": -0.36, "Ir": -0.33, "Ge": -0.33}, "cells": [{"contact_face": "(100)", "contact_strains_percent": [-0.7, -2.1], "area_angstrom2": 65.5, "formula": "C64Ge36Ir36Si72", "electron_barrier_eV": 1.22, "hole_barrier_eV": 1.91, "interface_energy_J_per_m2": 1.23, "rough_electron_barrier_at_the_opposite_face_eV": 1.71, "k_mesh": [4, 4, 1], "largest_force_eV_per_angstrom": 0.139, "relaxation_settled": true, "thickest_mixed_layer_angstrom": 0.0, "contact_atoms": 72, "contact_atoms_over_3.6_angstrom_from_the_semiconductors": 52, "structure_from_the_learned_potential": {"lattice_angstrom": [[6.152, 0.0, 0.0], [0.0, 10.655, 0.0], [0.596, -2.306, 39.591]], "species": ["Ge", "Ge", "Ge", "Ir", "Ir", "Ir", "Ir", "Ir", "Ir", "Ge", "Ge", "Ge", "Ge", "Ge", "Ge", "Si", "Si", "Si", "Si", "Si", "Si", "Si", "Si", "C", "C", "C", "C", "C", "C", "C", "C", "Si", "Si", "Si", "Si", "Si", "Si", "Si", "Si", "C", "C", "C", "C", "C", "C", "C", "C", "Si", "Si", "Si", "Si", "Si", "Si", "Si", "Si", "C", "C", "C", "C", "C", "C", "C", "C", "Si", "Si", "Si", "Si", "Si", "Si", "Si", "Si", "C", "C", "C", "C", "C", "C", "C", "C", "Si", "Si", "Si", "Si", "Si", "Si", "Si", "Si", "C", "C", "C", "C", "C", "C", "C", "C", "Si", "Si", "Si", "Si", "Si", "Si", "Si", "Si", "C", "C", "C", "C", "C", "C", "C", "C", "Si", "Si", "Si", "Si", "Si", "Si", "Si", "Si", "C", "C", "C", "C", "C", "C", "C", "C", "Si", "Si", "Si", "Si", "Si", "Si", "Si", "Si", "C", "C", "C", "C", "C", "C", "C", "C", "Si", "Si", "Si", "Si", "Si", "Si", "Si", "Si", "Ir", "Ir", "Ir", "Ir", "Ir", "Ir", "Ge", "Ge", "Ge", "Ge", "Ge", "Ge", "Ir", "Ir", "Ir", "Ir", "Ir", "Ir", "Ge", "Ge", "Ge", "Ge", "Ge", "Ge", "Ir", "Ir", "Ir", "Ir", "Ir", "Ir", "Ge", "Ge", "Ge", "Ge", "Ge", "Ge", "Ir", "Ir", "Ir", "Ir", "Ir", "Ir", "Ge", "Ge", "Ge", "Ge", "Ge", "Ge", "Ir", "Ir", "Ir", "Ir", "Ir", "Ir", "Ge", "Ge", "Ge"], "cartesian_positions_angstrom": [[2.011, 9.01, -15.327], [2.017, 1.674, -15.323], [2.032, 5.344, -15.256], [3.318, 3.462, -14.25], [5.908, 9.074, -14.28], [3.307, 7.233, -14.231], [5.916, 1.597, -14.254], [6.017, 5.329, -12.94], [3.231, 10.649, -12.89], [1.173, 3.213, -12.844], [1.147, 7.459, -12.844], [0.758, 10.642, -12.691], [3.591, 5.33, -12.672], [4.334, 2.139, -12.532], [4.381, 8.521, -12.525], [6.134, 5.328, -10.576], [3.097, 10.658, -10.531], [1.516, 2.691, -10.425], [1.515, 7.967, -10.423], [0.058, 0.005, -10.375], [3.087, 5.336, -10.349], [4.611, 2.634, -10.289], [4.601, 8.02, -10.28], [6.136, 3.577, -9.782], [1.586, 0.918, -9.779], [1.517, 6.189, -9.802], [4.632, 6.225, -9.767], [3.03, 8.897, -9.766], [4.636, 0.842, -9.747], [0.015, 8.883, -9.735], [3.064, 3.555, -9.755], [1.556, 0.902, -7.887], [1.528, 6.21, -7.896], [6.15, 3.564, -7.884], [4.622, 6.217, -7.872], [3.056, 8.89, -7.876], [4.622, 0.871, -7.865], [0.008, 8.884, -7.849], [3.07, 3.553, -7.858], [0.008, 1.781, -7.264], [3.068, 7.103, -7.27], [4.611, 4.444, -7.254], [0.005, 7.103, -7.251], [1.532, 4.442, -7.253], [3.089, 1.778, -7.249], [1.535, 9.785, -7.243], [4.607, 9.756, -7.245], [3.073, 7.104, -5.362], [4.612, 9.764, -5.349], [3.08, 1.777, -5.351], [4.614, 4.442, -5.353], [0.002, 7.103, -5.352], [1.538, 9.774, -5.348], [0.003, 1.779, -5.359], [1.536, 4.442, -5.353], [4.612, 6.219, -4.726], [0.001, 8.88, -4.722], [4.617, 0.888, -4.724], [-0.001, 3.553, -4.724], [1.539, 6.216, -4.723], [3.073, 8.878, -4.722], [1.539, 0.893, -4.721], [3.076, 3.554, -4.724], [4.614, 6.215, -2.832], [0.0, 8.879, -2.832], [4.614, 0.888, -2.832], [0.0, 3.552, -2.832], [1.538, 6.215, -2.832], [3.076, 8.879, -2.832], [1.538, 0.888, -2.832], [3.076, 3.552, -2.832], [6.152, 5.327, -2.209], [1.538, 7.991, -2.209], [0.0, 0.0, -2.209], [1.538, 2.664, -2.209], [3.076, 5.327, -2.209], [4.614, 7.991, -2.209], [3.076, 10.655, -2.209], [4.614, 2.664, -2.209], [6.152, 5.327, -0.315], [1.538, 7.991, -0.315], [0.0, 0.0, -0.315], [1.538, 2.664, -0.315], [3.076, 5.327, -0.315], [4.614, 7.991, -0.315], [3.076, 10.655, -0.315], [4.614, 2.664, -0.315], [4.614, 6.215, 0.315], [0.0, 8.879, 0.315], [4.614, 0.888, 0.315], [0.0, 3.552, 0.315], [1.538, 6.215, 0.315], [3.076, 8.879, 0.315], [1.538, 0.888, 0.315], [3.076, 3.552, 0.315], [4.614, 6.215, 2.203], [0.0, 8.879, 2.203], [4.614, 0.888, 2.203], [0.0, 3.552, 2.203], [1.538, 6.215, 2.203], [3.076, 8.879, 2.203], [1.538, 0.888, 2.203], [3.076, 3.552, 2.203], [3.076, 7.103, 2.826], [4.614, 9.767, 2.826], [3.076, 1.776, 2.826], [4.614, 4.44, 2.826], [0.0, 7.103, 2.826], [1.538, 9.767, 2.826], [0.0, 1.776, 2.826], [1.538, 4.44, 2.826], [3.061, 7.09, 4.73], [4.599, 9.764, 4.7], [3.078, 1.792, 4.723], [4.633, 4.436, 4.728], [-0.008, 7.097, 4.713], [1.539, 9.777, 4.702], [0.006, 1.768, 4.727], [1.548, 4.442, 4.74], [4.61, 6.203, 5.362], [-0.002, 8.884, 5.285], [4.599, 0.881, 5.331], [0.022, 3.537, 5.382], [1.512, 6.212, 5.394], [3.058, 8.873, 5.335], [1.555, 0.895, 5.365], [3.101, 3.574, 5.39], [6.146, 8.896, 7.136], [4.599, 0.863, 7.206], [3.04, 8.857, 7.217], [4.591, 6.216, 7.256], [0.04, 3.514, 7.285], [1.576, 0.883, 7.267], [3.146, 3.606, 7.3], [1.474, 6.224, 7.312], [4.615, 8.004, 7.738], [0.014, 0.002, 7.747], [4.662, 2.608, 7.884], [1.475, 8.022, 7.865], [1.644, 2.672, 7.902], [3.072, 10.595, 7.906], [6.087, 5.266, 7.95], [3.034, 5.438, 7.953], [4.866, 8.327, 9.54], [5.79, 10.623, 9.57], [2.096, 2.805, 9.727], [4.895, 2.25, 9.772], [1.14, 8.16, 9.757], [5.854, 5.003, 9.852], [3.188, 10.289, 9.825], [3.005, 5.867, 9.887], [3.895, 4.044, 10.928], [3.209, 8.07, 11.044], [1.042, 6.299, 11.241], [3.14, 1.418, 11.297], [0.506, 3.134, 11.315], [1.06, 10.045, 11.297], [5.66, 8.306, 12.247], [5.613, 1.115, 12.311], [5.671, 4.921, 12.64], [2.484, 3.036, 13.145], [2.617, 6.577, 13.154], [2.664, 10.149, 13.148], [3.984, 8.365, 14.064], [3.847, 4.761, 14.134], [0.223, 2.973, 14.135], [0.261, 6.711, 14.124], [3.949, 1.282, 14.136], [0.297, 10.118, 14.107], [1.523, 4.815, 15.196], [1.687, 8.404, 15.184], [1.625, 1.23, 15.194], [4.685, 3.009, 15.949], [4.688, 6.598, 15.907], [4.729, 10.148, 15.871], [3.349, 4.812, 16.918], [3.386, 8.392, 16.931], [3.358, 1.227, 16.952], [0.846, 3.021, 16.953], [0.861, 6.602, 16.912], [0.868, 10.146, 16.948], [5.665, 4.812, 17.981], [5.682, 8.372, 17.995], [5.661, 1.252, 18.008], [2.581, 3.035, 18.7], [2.599, 6.572, 18.684], [2.603, 10.15, 18.723], [3.925, 4.796, 19.746], [3.926, 8.351, 19.744], [3.924, 1.284, 19.766], [0.275, 3.04, 19.794], [0.284, 6.567, 19.711], [0.287, 10.158, 19.736], [1.629, 4.807, 20.807], [1.609, 8.355, 20.749], [1.622, 1.272, 20.818], [4.71, 3.039, 21.563], [4.706, 6.577, 21.483], [4.702, 10.146, 21.492], [3.364, 4.834, 22.563], [3.333, 8.362, 22.58], [3.364, 1.241, 22.564], [0.884, 3.044, 22.685], [0.858, 6.611, 22.496], [0.86, 10.114, 22.512], [5.726, 4.838, 23.648], [5.584, 8.364, 23.568], [5.737, 1.234, 23.646]]}, "structure_relaxed_in_r2scan": {"lattice_angstrom": [[6.152, 0.0, 0.0], [0.0, 10.655, 0.0], [0.603, -2.34, 39.52]], "species": ["Ge", "Ge", "Ge", "Ir", "Ir", "Ir", "Ir", "Ir", "Ir", "Ge", "Ge", "Ge", "Ge", "Ge", "Ge", "Si", "Si", "Si", "Si", "Si", "Si", "Si", "Si", "C", "C", "C", "C", "C", "C", "C", "C", "Si", "Si", "Si", "Si", "Si", "Si", "Si", "Si", "C", "C", "C", "C", "C", "C", "C", "C", "Si", "Si", "Si", "Si", "Si", "Si", "Si", "Si", "C", "C", "C", "C", "C", "C", "C", "C", "Si", "Si", "Si", "Si", "Si", "Si", "Si", "Si", "C", "C", "C", "C", "C", "C", "C", "C", "Si", "Si", "Si", "Si", "Si", "Si", "Si", "Si", "C", "C", "C", "C", "C", "C", "C", "C", "Si", "Si", "Si", "Si", "Si", "Si", "Si", "Si", "C", "C", "C", "C", "C", "C", "C", "C", "Si", "Si", "Si", "Si", "Si", "Si", "Si", "Si", "C", "C", "C", "C", "C", "C", "C", "C", "Si", "Si", "Si", "Si", "Si", "Si", "Si", "Si", "C", "C", "C", "C", "C", "C", "C", "C", "Si", "Si", "Si", "Si", "Si", "Si", "Si", "Si", "Ir", "Ir", "Ir", "Ir", "Ir", "Ir", "Ge", "Ge", "Ge", "Ge", "Ge", "Ge", "Ir", "Ir", "Ir", "Ir", "Ir", "Ir", "Ge", "Ge", "Ge", "Ge", "Ge", "Ge", "Ir", "Ir", "Ir", "Ir", "Ir", "Ir", "Ge", "Ge", "Ge", "Ge", "Ge", "Ge", "Ir", "Ir", "Ir", "Ir", "Ir", "Ir", "Ge", "Ge", "Ge", "Ge", "Ge", "Ge", "Ir", "Ir", "Ir", "Ir", "Ir", "Ir", "Ge", "Ge", "Ge"], "cartesian_positions_angstrom": [[2.084, 8.97, -15.249], [2.089, 1.7, -15.251], [1.943, 5.338, -15.257], [3.343, 3.577, -14.258], [5.98, 8.893, -14.264], [3.333, 7.098, -14.226], [5.992, 1.773, -14.23], [6.073, 5.322, -12.962], [3.122, 10.637, -12.964], [1.252, 3.271, -12.776], [1.21, 7.404, -12.778], [0.668, 10.637, -12.731], [3.676, 5.316, -12.592], [4.294, 2.112, -12.579], [4.348, 8.544, -12.567], [6.14, 5.324, -10.554], [3.081, 10.652, -10.543], [1.524, 2.7, -10.4], [1.518, 7.952, -10.396], [0.049, -0.002, -10.383], [3.093, 5.328, -10.311], [4.596, 2.632, -10.313], [4.598, 8.024, -10.302], [6.129, 3.572, -9.779], [1.577, 0.911, -9.789], [1.518, 6.18, -9.774], [4.642, 6.23, -9.753], [3.032, 8.898, -9.764], [4.62, 0.842, -9.764], [0.014, 8.88, -9.736], [3.068, 3.552, -9.721], [1.556, 0.899, -7.892], [1.528, 6.203, -7.881], [6.143, 3.562, -7.885], [4.628, 6.222, -7.864], [3.055, 8.89, -7.876], [4.617, 0.866, -7.877], [0.007, 8.883, -7.855], [3.072, 3.55, -7.845], [0.004, 1.779, -7.265], [3.069, 7.104, -7.259], [4.612, 4.447, -7.24], [0.009, 7.107, -7.237], [1.53, 4.437, -7.24], [3.087, 1.774, -7.242], [1.534, 9.784, -7.24], [4.608, 9.758, -7.243], [3.074, 7.106, -5.358], [4.611, 9.765, -5.354], [3.08, 1.774, -5.352], [4.614, 4.444, -5.351], [0.002, 7.106, -5.349], [1.537, 9.774, -5.352], [0.002, 1.777, -5.363], [1.534, 4.439, -5.351], [4.613, 6.218, -4.718], [0.0, 8.881, -4.717], [4.617, 0.886, -4.72], [-0.002, 3.551, -4.719], [1.538, 6.214, -4.718], [3.073, 8.88, -4.719], [1.539, 0.891, -4.718], [3.076, 3.552, -4.719], [4.614, 6.215, -2.832], [0.0, 8.879, -2.832], [4.614, 0.888, -2.832], [0.0, 3.552, -2.832], [1.538, 6.215, -2.832], [3.076, 8.879, -2.832], [1.538, 0.888, -2.832], [3.076, 3.552, -2.832], [6.152, 5.327, -2.209], [1.538, 7.991, -2.209], [0.0, 0.0, -2.209], [1.538, 2.664, -2.209], [3.076, 5.327, -2.209], [4.614, 7.991, -2.209], [3.076, 10.655, -2.209], [4.614, 2.664, -2.209], [6.152, 5.327, -0.315], [1.538, 7.991, -0.315], [0.0, 0.0, -0.315], [1.538, 2.664, -0.315], [3.076, 5.327, -0.315], [4.614, 7.991, -0.315], [3.076, 10.655, -0.315], [4.614, 2.664, -0.315], [4.614, 6.215, 0.315], [0.0, 8.879, 0.315], [4.614, 0.888, 0.315], [0.0, 3.552, 0.315], [1.538, 6.215, 0.315], [3.076, 8.879, 0.315], [1.538, 0.888, 0.315], [3.076, 3.552, 0.315], [4.614, 6.215, 2.203], [0.0, 8.879, 2.203], [4.614, 0.888, 2.203], [0.0, 3.552, 2.203], [1.538, 6.215, 2.203], [3.076, 8.879, 2.203], [1.538, 0.888, 2.203], [3.076, 3.552, 2.203], [3.076, 7.103, 2.826], [4.614, 9.767, 2.826], [3.076, 1.776, 2.826], [4.614, 4.44, 2.826], [0.0, 7.103, 2.826], [1.538, 9.767, 2.826], [0.0, 1.776, 2.826], [1.538, 4.44, 2.826], [3.061, 7.09, 4.721], [4.6, 9.766, 4.701], [3.076, 1.789, 4.731], [4.631, 4.43, 4.726], [-0.015, 7.1, 4.707], [1.538, 9.776, 4.703], [0.007, 1.769, 4.734], [1.548, 4.438, 4.737], [4.607, 6.198, 5.344], [-0.002, 8.888, 5.296], [4.601, 0.883, 5.346], [0.026, 3.537, 5.389], [1.504, 6.212, 5.377], [3.06, 8.87, 5.327], [1.551, 0.888, 5.38], [3.098, 3.571, 5.395], [6.143, 8.898, 7.141], [4.594, 0.862, 7.225], [3.049, 8.849, 7.198], [4.582, 6.202, 7.221], [0.056, 3.515, 7.296], [1.576, 0.868, 7.295], [3.133, 3.6, 7.307], [1.464, 6.226, 7.29], [4.624, 7.979, 7.72], [-0.01, 0.009, 7.801], [4.667, 2.623, 7.89], [1.485, 8.021, 7.85], [1.658, 2.651, 7.936], [3.084, 10.571, 7.903], [6.07, 5.276, 7.937], [3.022, 5.434, 7.927], [4.874, 8.211, 9.53], [5.795, 10.408, 9.623], [2.071, 2.708, 9.798], [4.797, 2.525, 9.767], [1.226, 8.18, 9.728], [5.8, 5.079, 9.849], [3.244, 10.244, 9.798], [2.983, 5.89, 9.828], [3.745, 4.16, 11.048], [3.27, 8.056, 11.057], [1.048, 6.348, 11.187], [3.383, 1.364, 11.241], [0.389, 3.198, 11.212], [1.181, 10.037, 11.259], [5.705, 8.349, 12.241], [5.776, 1.093, 12.315], [5.714, 4.963, 12.667], [2.492, 2.941, 13.056], [2.665, 6.537, 13.149], [2.739, 10.092, 13.153], [4.054, 8.31, 14.075], [3.849, 4.663, 14.072], [0.26, 2.94, 14.04], [0.317, 6.744, 14.069], [4.004, 1.266, 14.064], [0.364, 10.051, 14.072], [1.542, 4.792, 15.144], [1.779, 8.375, 15.185], [1.676, 1.202, 15.151], [4.726, 2.966, 15.888], [4.724, 6.539, 15.867], [4.786, 10.121, 15.821], [3.36, 4.75, 16.878], [3.438, 8.363, 16.954], [3.392, 1.184, 16.926], [0.884, 2.973, 16.883], [0.916, 6.593, 16.864], [0.937, 10.087, 16.903], [5.707, 4.79, 17.922], [5.71, 8.342, 17.963], [5.704, 1.191, 17.961], [2.62, 2.99, 18.64], [2.644, 6.56, 18.631], [2.653, 10.094, 18.695], [3.977, 4.773, 19.706], [4.012, 8.308, 19.787], [3.985, 1.241, 19.741], [0.302, 3.017, 19.703], [0.33, 6.555, 19.665], [0.338, 10.088, 19.704], [1.673, 4.781, 20.743], [1.707, 8.31, 20.76], [1.66, 1.238, 20.757], [4.736, 3.011, 21.477], [4.775, 6.527, 21.471], [4.764, 10.113, 21.48], [3.378, 4.781, 22.528], [3.431, 8.318, 22.651], [3.387, 1.226, 22.528], [0.887, 3.009, 22.564], [0.943, 6.593, 22.477], [0.954, 10.046, 22.49], [5.736, 4.787, 23.552], [5.707, 8.331, 23.623], [5.759, 1.201, 23.541]]}}, {"contact_face": "(010)", "contact_strains_percent": [-2.1, -4.3], "area_angstrom2": 32.8, "formula": "C32Ge16Ir17Si36", "electron_barrier_eV": 1.32, "hole_barrier_eV": 1.82, "interface_energy_J_per_m2": 1.27, "rough_electron_barrier_at_the_opposite_face_eV": 1.86, "k_mesh": [6, 4, 1], "largest_force_eV_per_angstrom": 0.112, "relaxation_settled": true, "thickest_mixed_layer_angstrom": 0.0, "contact_atoms": 33, "contact_atoms_over_3.6_angstrom_from_the_semiconductors": 24, "structure_from_the_learned_potential": {"lattice_angstrom": [[4.614, 2.664, 0.0], [-3.076, 5.327, 0.0], [-2.933, 0.687, 37.863]], "species": ["Ge", "Ge", "Ir", "Ir", "Ir", "Ir", "Ge", "Ge", "Si", "Si", "Si", "Si", "C", "C", "C", "C", "Si", "Si", "Si", "Si", "C", "C", "C", "C", "Si", "Si", "Si", "Si", "C", "C", "C", "C", "Si", "Si", "Si", "Si", "C", "C", "C", "C", "Si", "Si", "Si", "Si", "C", "C", "C", "C", "Si", "Si", "Si", "Si", "C", "C", "C", "C", "Si", "Si", "Si", "Si", "C", "C", "C", "C", "Si", "Si", "Si", "Si", "C", "C", "C", "C", "Si", "Si", "Si", "Si", "Ir", "Ir", "Ge", "Ir", "Ge", "Ir", "Ge", "Ir", "Ge", "Ir", "Ge", "Ge", "Ir", "Ir", "Ge", "Ge", "Ir", "Ir", "Ge", "Ge", "Ir", "Ir", "Ge", "Ge", "Ir"], "cartesian_positions_angstrom": [[1.961, 5.014, -14.564], [0.71, 1.839, -14.566], [0.036, 6.534, -14.49], [-2.009, 4.744, -14.461], [1.69, 3.21, -12.816], [-0.978, 2.522, -12.805], [4.127, 2.748, -12.671], [-0.16, 4.869, -12.672], [1.529, 2.735, -10.474], [-1.484, 2.625, -10.47], [1.53, 7.976, -10.348], [-0.018, 5.332, -10.349], [1.522, 0.929, -9.8], [1.564, 6.185, -9.798], [-0.005, 3.564, -9.733], [3.082, 3.544, -9.732], [1.549, 6.205, -7.887], [1.533, 0.906, -7.888], [-0.0, 3.553, -7.866], [3.075, 3.553, -7.866], [-1.542, 4.45, -7.261], [0.005, 7.098, -7.26], [-0.0, 1.78, -7.242], [1.539, 4.44, -7.241], [0.002, 7.101, -5.359], [0.001, 1.777, -5.352], [1.538, 4.442, -5.352], [-1.54, 4.445, -5.36], [1.539, 6.218, -4.72], [1.539, 0.89, -4.72], [3.076, 3.55, -4.722], [-0.002, 3.555, -4.722], [1.538, 6.215, -2.832], [1.538, 0.888, -2.832], [3.076, 3.552, -2.832], [0.0, 3.552, -2.832], [3.076, 5.327, -2.209], [0.0, 5.327, -2.209], [0.0, 0.0, -2.209], [1.538, 2.664, -2.209], [3.076, 5.327, -0.315], [0.0, 5.327, -0.315], [0.0, 0.0, -0.315], [1.538, 2.664, -0.315], [1.538, 6.215, 0.315], [1.538, 0.888, 0.315], [3.076, 3.552, 0.315], [0.0, 3.552, 0.315], [1.538, 6.215, 2.203], [1.538, 0.888, 2.203], [3.076, 3.552, 2.203], [0.0, 3.552, 2.203], [0.0, 7.103, 2.826], [0.0, 1.776, 2.826], [1.538, 4.44, 2.826], [-1.538, 4.44, 2.826], [-0.002, 7.103, 4.73], [0.003, 1.768, 4.716], [1.536, 4.446, 4.717], [-1.539, 4.439, 4.719], [1.542, 6.22, 5.368], [1.537, 0.879, 5.37], [3.071, 3.562, 5.352], [0.0, 3.544, 5.33], [0.003, 3.528, 7.203], [3.055, 3.572, 7.239], [1.541, 6.221, 7.268], [-1.534, 6.194, 7.276], [1.537, 2.635, 7.832], [0.018, 5.299, 7.845], [4.58, 2.681, 7.877], [-1.525, 2.682, 7.916], [0.274, 4.86, 9.663], [4.157, 2.776, 9.703], [1.582, 2.896, 9.735], [-1.318, 3.016, 9.836], [1.308, 6.292, 11.084], [0.26, 1.638, 11.213], [-0.934, 5.58, 12.135], [2.677, 2.685, 12.131], [2.822, 5.028, 12.46], [0.858, 5.868, 13.967], [1.185, 3.257, 13.972], [-1.156, 4.064, 14.02], [4.41, 2.912, 13.99], [2.683, 2.778, 15.98], [-0.88, 5.722, 15.886], [2.322, 5.267, 15.872], [0.102, 1.896, 15.764], [-1.191, 4.062, 17.69], [1.147, 3.362, 17.78], [-0.096, 0.309, 17.722], [0.851, 5.887, 17.805], [2.701, 2.728, 19.609], [-0.933, 5.635, 19.633], [2.392, 5.275, 19.633], [0.119, 1.871, 19.617], [-1.157, 4.026, 21.522], [1.211, 3.32, 21.482], [-0.133, 0.269, 21.486], [0.855, 5.864, 21.521]]}, "structure_relaxed_in_r2scan": {"lattice_angstrom": [[4.614, 2.664, 0.0], [-3.076, 5.327, 0.0], [-3.01, 0.667, 37.842]], "species": ["Ge", "Ge", "Ir", "Ir", "Ir", "Ir", "Ge", "Ge", "Si", "Si", "Si", "Si", "C", "C", "C", "C", "Si", "Si", "Si", "Si", "C", "C", "C", "C", "Si", "Si", "Si", "Si", "C", "C", "C", "C", "Si", "Si", "Si", "Si", "C", "C", "C", "C", "Si", "Si", "Si", "Si", "C", "C", "C", "C", "Si", "Si", "Si", "Si", "C", "C", "C", "C", "Si", "Si", "Si", "Si", "C", "C", "C", "C", "Si", "Si", "Si", "Si", "C", "C", "C", "C", "Si", "Si", "Si", "Si", "Ir", "Ir", "Ge", "Ir", "Ge", "Ir", "Ge", "Ir", "Ge", "Ir", "Ge", "Ge", "Ir", "Ir", "Ge", "Ge", "Ir", "Ir", "Ge", "Ge", "Ir", "Ir", "Ge", "Ge", "Ir"], "cartesian_positions_angstrom": [[1.957, 5.027, -14.603], [0.714, 1.848, -14.606], [0.046, 6.557, -14.466], [-1.981, 4.754, -14.451], [1.688, 3.184, -12.822], [-1.015, 2.533, -12.816], [4.144, 2.762, -12.668], [-0.139, 4.87, -12.663], [1.526, 2.731, -10.463], [-1.487, 2.622, -10.46], [1.524, 7.973, -10.344], [-0.023, 5.325, -10.343], [1.519, 0.927, -9.802], [1.562, 6.181, -9.801], [-0.007, 3.558, -9.729], [3.077, 3.544, -9.73], [1.548, 6.2, -7.888], [1.529, 0.905, -7.889], [-0.004, 3.55, -7.864], [3.072, 3.55, -7.865], [-1.546, 4.448, -7.257], [0.003, 7.093, -7.257], [-0.005, 1.776, -7.237], [1.536, 4.436, -7.236], [-0.001, 7.098, -5.359], [-0.001, 1.775, -5.351], [1.536, 4.439, -5.35], [-1.543, 4.443, -5.359], [1.538, 6.216, -4.718], [1.538, 0.888, -4.718], [3.076, 3.548, -4.719], [-0.004, 3.553, -4.719], [1.538, 6.215, -2.832], [1.538, 0.888, -2.832], [3.076, 3.552, -2.832], [0.0, 3.552, -2.832], [3.076, 5.327, -2.209], [0.0, 5.327, -2.209], [0.0, 0.0, -2.209], [1.538, 2.664, -2.209], [3.076, 5.327, -0.315], [0.0, 5.327, -0.315], [0.0, 0.0, -0.315], [1.538, 2.664, -0.315], [1.538, 6.215, 0.315], [1.538, 0.888, 0.315], [3.076, 3.552, 0.315], [0.0, 3.552, 0.315], [1.538, 6.215, 2.203], [1.538, 0.888, 2.203], [3.076, 3.552, 2.203], [0.0, 3.552, 2.203], [0.0, 7.103, 2.826], [0.0, 1.776, 2.826], [1.538, 4.44, 2.826], [-1.538, 4.44, 2.826], [0.024, 7.114, 4.722], [0.013, 1.772, 4.717], [1.563, 4.439, 4.723], [-1.514, 4.447, 4.715], [1.572, 6.22, 5.34], [1.562, 0.906, 5.339], [3.096, 3.555, 5.396], [0.024, 3.54, 5.339], [0.046, 3.54, 7.214], [3.111, 3.558, 7.32], [1.592, 6.214, 7.219], [-1.484, 6.239, 7.219], [1.57, 2.669, 7.959], [0.056, 5.325, 7.751], [4.687, 2.665, 7.832], [-1.497, 2.682, 7.917], [-0.079, 5.049, 9.581], [5.087, 2.594, 9.643], [1.23, 2.913, 9.885], [-1.455, 2.901, 9.838], [1.101, 6.334, 11.015], [-0.044, 1.478, 11.243], [-1.093, 5.711, 12.361], [2.37, 2.749, 11.994], [2.562, 5.114, 12.478], [0.761, 5.886, 14.035], [1.04, 3.275, 13.994], [-1.27, 4.075, 14.114], [4.254, 2.96, 13.916], [2.585, 2.754, 15.92], [-0.99, 5.713, 15.961], [2.246, 5.254, 15.927], [0.005, 1.87, 15.769], [-1.248, 4.035, 17.741], [1.091, 3.331, 17.763], [-0.209, 0.271, 17.712], [0.777, 5.873, 17.829], [2.626, 2.708, 19.613], [-1.024, 5.635, 19.628], [2.318, 5.233, 19.636], [0.042, 1.853, 19.586], [-1.222, 4.017, 21.496], [1.12, 3.3, 21.46], [-0.2, 0.251, 21.448], [0.784, 5.858, 21.488]]}}], "notes_on_the_results": {"notes": ["the search could add or remove atoms at the chemical potentials given, as if from a reservoir, and the interface energy includes what that gained; had the two crystals been their only source, with pure elements left over, the same cells would give 1.64 J/m², or less if those elements reacted in turn"]}, "run_times": ["structure search with the learned potential PET-MAD, 2 runs (101 to 208 atoms): 514 to 952 s each on 16 vCPUs (AMD EPYC).", "r²SCAN relaxation in our DFT code, 2 runs (101 to 208 atoms): 140 to 419 s each on 16 vCPUs (AMD EPYC).", "r²SCAN single point in our DFT code (208 atoms): 1,069 s on 16 vCPUs (AMD EPYC).", "r²SCAN single point in our DFT code (101 atoms): 81 s on 16 vCPUs (AMD EPYC)."]}